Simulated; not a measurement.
{"formula": "NaBa2AgO4", "space_group": "P4/mmm", "property": "lattice thermal conductivity", "of": {"temperature_K": 600}, "method": {"name": "the phonons' Boltzmann equation with three-phonon, four-phonon and isotope scattering, and wave-like tunnelling between branches, on forces from r²SCAN", "program": "The DFT code, phono3py 4.13 and FourPhonon 1.3, with our own scripts for the force constants", "known_error": "In our test of r²SCAN near 300 K on 7 crystals with such strongly damped phonons, it was typically a factor of 1.4 from the measured value, and mostly too low."}, "notes": ["The crystal is taken as perfectly ordered, and any mixing of its elements on one kind of site, as in a solid solution, would usually lower the conductivity, and greatly if their masses differ widely.", "The conductivity is a mean over directions, for the perfect lattice as it is at 0 K, whether or not that survives to this temperature.", "The force constants were fitted to the forces in 90 randomly displaced supercells, with Born charges found by perturbation theory with r²SCAN.", "The strongest bonds set the cubic forces' share, which says little of a loosely held atom.", "The carriers' medians are weighted by the heat that each mode carries, and that of the free path needn't be the product of the other two. These medians follow whichever modes still carry the heat, so more scattering can raise them.", "Branches are counted from the lowest at each wavevector.", "The phonons' mesh has 1,377 wavevectors, and a listed mode's share of the heat is that of all its equivalent wavevectors together. The modes nearest Γ also stand for the longer waves that the mesh misses, so their shares, and those of the lowest frequencies, depend on the mesh.", "Tunnelling between branches is in the conductivity, and is left out of the shares of the heat and of the medians.", "Wavevectors q are in the reciprocal axes of the conventional cell.", "The remaining notes are on the crystal's structure and ground state.", "In our tests on oxides and fluorides of Cu or Ag that is beyond divalent, the gap in r²SCAN was typically 45 to 65% narrower than HSE06's, which may itself be too wide."], "caution": "Some of these results are doubtful; see the notes after them.", "structure": {"cell": {"a": 6.058, "c": 3.649}, "sites": [["Na", "1a", 0, 0, 0], ["Ag", "1c", 0.5, 0.5, 0], ["Ba", "2e", 0, 0.5, 0.5], ["O", "4j", 0.2639, 0.2639, 0]], "relaxed_in": "r²SCAN", "starting_structure": "a calculated one, made by putting other elements into a structure from the Materials Project or the Crystallography Open Database and relaxing it with the learned potential PET-OMat"}, "values": {"conductivity_W_per_m_K": 2.2, "conductivity_by_axis_W_per_m_K": {"a": 2.1, "b": 2.1, "c": 2.5}, "isotopically_pure_conductivity_W_per_m_K": 2.2, "conductivity_in_100_nm_grains_W_per_m_K": 1.9, "conductivity_by_axis_within_one_100_nm_grain_W_per_m_K": {"a": 1.8, "b": 1.8, "c": 2.2}, "frequency_below_which_heat_is_carried_in_100_nm_grains_cm-1": {"50%": 76, "90%": 296}, "percent_of_heat_by_the_lowest_three_branches_in_100_nm_grains": 55, "lattice_thermal_diffusivity_mm2_per_s": 0.94, "isochoric_heat_capacity_MJ_per_m3_K": 2.38, "heat_carriers": {"median_free_path_nm": 6.6, "median_speed_km_per_s": 2.5, "median_lifetime_ps": 2.9, "percent_of_heat_capacity_that_carries_half_the_heat": 1.9}, "frequency_below_which_heat_is_carried_cm-1": {"50%": 68, "90%": 265}, "percent_of_heat_by_frequency_cm-1": {"0 to 50": 36, "50 to 100": 32, "100 to 150": 11, "150 to 200": 5, "200 to 250": 4, "250 to 300": 3, "300 to 350": 2, "350 to 400": 3, "over 400": 4}, "percent_of_heat_by_branch": {"1": 14, "2": 25, "3": 23, "4": 7, "5": 2, "6": 3, "7 to 24": 27}, "modes_that_carry_the_most_heat": [{"branch": 3, "at": "q = (1/9, 0, 0)", "equivalent_wavevectors": 4, "frequency_cm-1": 35, "speed_km_per_s": 5.5, "lifetime_ps": 20, "percent_of_heat": 5.4}, {"branch": 2, "at": "q = (1/9, 0, 1/17)", "equivalent_wavevectors": 8, "frequency_cm-1": 25, "speed_km_per_s": 3.2, "lifetime_ps": 22, "percent_of_heat": 3.2}, {"branch": 2, "at": "q = (1/9, 1/9, 0)", "equivalent_wavevectors": 4, "frequency_cm-1": 30, "speed_km_per_s": 3.3, "lifetime_ps": 32, "percent_of_heat": 2.6}, {"branch": 3, "at": "q = (1/9, 0, 1/17)", "equivalent_wavevectors": 8, "frequency_cm-1": 39, "speed_km_per_s": 4.8, "lifetime_ps": 6.5, "percent_of_heat": 2.2}, {"branch": 3, "at": "q = (0, 0, 1/17)", "equivalent_wavevectors": 2, "frequency_cm-1": 26, "speed_km_per_s": 4.7, "lifetime_ps": 25, "percent_of_heat": 2.0}, {"branch": 2, "at": "q = (1/9, 1/9, 1/17)", "equivalent_wavevectors": 8, "frequency_cm-1": 32, "speed_km_per_s": 3.1, "lifetime_ps": 13, "percent_of_heat": 1.7}, {"branch": 3, "at": "q = (1/9, 1/9, 0)", "equivalent_wavevectors": 4, "frequency_cm-1": 47, "speed_km_per_s": 5.1, "lifetime_ps": 8.3, "percent_of_heat": 1.6}, {"branch": 3, "at": "q = (1/9, 1/9, 1/17)", "equivalent_wavevectors": 8, "frequency_cm-1": 49, "speed_km_per_s": 4.7, "lifetime_ps": 5.0, "percent_of_heat": 1.5}], "heat_capacity_weighted_anharmonic_linewidth_percent_of_frequency": 6.1, "cubic_forces_at_classical_thermal_displacements_percent_of_harmonic": 25, "four_phonon_percent_of_heat_carrying_phonons_scattering": 15, "tunnelling_percent_of_conductivity": 13}, "ground_state": {"method": "r²SCAN", "program": "dft", "energy_above_hull_meV_per_atom": 0, "magnetic_order": "none"}, "notes_on_the_results": {"notes": ["The conductivity would be 17% higher without four-phonon scattering, and 1% lower in the relaxation-time approximation.", "Our own correction for the longest sound waves, which phono3py's mesh samples poorly, gives 8% of the conductivity.", "The grains' walls are taken to scatter every phonon. The conductivity in grains includes 0.28 W/(m K) of tunnelling, which was calculated again with the walls' scattering added to the modes' widths. The values by axis within one grain include tunnelling.", "Tunnelling isn't calculated again for the mean values without four-phonon scattering and with one isotope of each element, but is held at 0.28 W/(m K).", "By the fitted force constants, the lowest optical mode at Γ is 67 cm⁻¹, moving the atoms mostly along c, with 100% of its kinetic energy on Ba; and the lowest mode of the waves that double the cell, at X, is 50 cm⁻¹, moving the atoms mostly along c, with 70% of its kinetic energy on Ba and 20% on Ag. A mode can be low because its atoms are heavy, so these shares needn't show which atom is held most loosely.", "At 600 K its phonons are strongly damped. Heat then also shifts their frequencies, which is left out, and can change the value by a third or more.", "A separate calculation of its harmonic spectrum, by frozen waves, found no imaginary mode at its own wavevectors."]}, "run_times": {"this_property": ["Drawing of randomly displaced supercells: 1 s on 4 vCPUs (AMD EPYC).", "r²SCAN single point, 64 runs: from 11 s (32 atoms, 2×2×2 k-mesh) to 60 s (40 atoms, 10 k-points) on 4 vCPUs (Intel Xeon), summing to 30 min.", "r²SCAN single point, 30 runs: from 6 s (32 atoms, 18 k-points) to 36 s (40 atoms, 3×3×3 k-mesh) on 16 vCPUs, summing to 7.5 min.", "r²SCAN DFPT permittivity and Born charges with their ground state (8 atoms, 160 k-points, further k-points of its own for the field's response): 22 s on 16 vCPUs (Intel Xeon).", "phono3py and FourPhonon, phonon Boltzmann transport with three-phonon scattering and randomly sampled four-phonon processes, after a fit of force constants to given forces (8 atoms, 1,377 three-phonon q-points): 2.3 min on 16 vCPUs (AMD EPYC).", "Together these used 4.7 vCPU-hours."]}}